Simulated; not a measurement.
{"formula": "LiNbO3", "space_group": "R3c", "property": "a dopant's or impurity's charge states, levels and formation energy", "of": {"defect": "Zr on Nb's site"}, "series": ["Guests on Nb's site in LiNbO3 (R3c)", "Zr on Nb's site in different crystals"], "results": {"r²SCAN": {"method": {"name": "r²SCAN supercell at one k-point, searched from several starting structures in PBEsol, corrected for its size, and set against HSE06's band edges, with the energies of the states that are stable or nearly so from a larger supercell of 190 atoms", "program": "VASP 6.6.1 for the supercells and the alignment of the band edges, and our DFT code for the host's permittivities, gap in HSE06 and competing phases, with our own scripts for the search, the relaxations and the size correction", "known_error": "As it's run here, against 33 measured levels of 4d and 5d metals on a site (21 in Si or Ge), this method was 0.18 eV off on average, or 14% of the gap (35% at worst), and mostly too high, where guessing mid-gap is 26% off. Any that it didn't find in the gap (5) count as at its edge. That passed our mark. As it's run here, 23 levels of single acceptors were 0.20 eV from measured ones on average, or 48% of their mean depth, and mostly too deep. It gave no value for 1 more, which may be the harder ones. The tests of the method as it's run here weren't blind: the calculation, and our rules for which values count, were refined after results on those cases had been seen, though nothing was fitted to them. With earlier builds and no larger supercell, a blind test missed our pass mark on 15 acceptors, whose depths were 0.20 eV from measured ones on average (75% of the mean depth), and mostly too large. Formation energies were checked only for 8 interstitial 3d metals in Si, and were 0.43 eV (16%) from measured ones on average, and mostly too low.", "formation_energies": "They are VASP's, all raised by 0.60 eV, which is our DFT code's difference from it on single points at a charge of −1, each with its own elements. That is because VASP's PAW files here are lighter. At a charge of +3 the shifted energy still lies about 0.18 eV above our DFT code's. The codes' difference can change with the guest's valence and bonds, so at another charge most of that shift may not apply."}, "values": {"host_band_gap_in_HSE06_eV": 5.03, "stable_charges": [1, -1], "further_charges_may_be_stable": true, "transition_levels": [{"charges": "+1/-1", "above_valence_band_eV": 1.17, "below_conduction_band_eV": 3.86}], "formation_energy_with_fermi_level_at_valence_band_top_eV": {"+1": 0.92, "-1": 3.26}, "formation_energy_with_fermi_level_in_mid_gap_eV": 0.74, "growth_for_these_energies": {"favours_the_defect": "most", "chemical_potentials_from_elements_at_0_K_eV": {"Zr": -9.04, "Nb": -7.72}, "in_equilibrium_with": ["O₂ gas at 1000 K and 1 bar", "solid Li₃NbO₄ from the Materials Project", "solid ZrO₂ from the Materials Project"]}}, "bader_charges": {"method": "Bader's partition of r²SCAN's density in our DFT code, on VASP's structures and spins, in units of e. They are usually much smaller than formal charges.", "by_the_cell's_charge": {"+3": {"guest": 2.64, "atom_that_it_replaces": 2.87, "nearest_neighbours": [{"element": "O", "count": 5, "mean_charge": -1.15, "in_the_perfect_crystal": -1.26}]}, "+1": {"guest": 2.68, "atom_that_it_replaces": 2.87, "nearest_neighbours": [{"element": "O", "count": 6, "mean_charge": -1.2, "in_the_perfect_crystal": -1.26}]}, "−1": {"guest": 2.67, "atom_that_it_replaces": 2.87, "nearest_neighbours": [{"element": "O", "count": 6, "mean_charge": -1.31, "in_the_perfect_crystal": -1.26}]}}}, "second_code": {"method": "Our DFT code repeated the stable states in r²SCAN as single points on VASP's structures and spins, with its own PAW files and its own energies of the elements. It then searched each for a lower electronic state, with the spin free and the atoms held. The structures, the band edges, any change in a larger supercell and any hydrogen-like estimate are taken from the first calculation, so those aren't checked.", "levels_above_valence_band": {"(+1/−1)": {"VASP_eV": 1.17, "dft_eV": 1.18, "difference_as_percent_of_the_gap": 0.2}}, "formation_energy_from_the_elements_in_mid_gap": {"dft_eV": -0.58, "difference_as_percent": 50.8}, "search_by_charge": {"+3": "It found no state more than 0.05 eV lower.", "+1": "It found no state more than 0.05 eV lower.", "−1": "It found no state more than 0.05 eV lower."}}}, "HSE06": {"method": {"name": "HSE06 supercell at one k-point, with the atoms relaxed from where r²SCAN left them after a search in PBEsol, and corrected for its size, with r²SCAN's changes of energy in a larger supercell of 190 atoms", "program": "Our DFT code, after the semilocal runs in VASP 6.6.1, with our own scripts for the search, the relaxations and the size correction", "known_error": "As it's run here, against 33 measured levels of 4d and 5d metals on a site (21 in Si or Ge), this method was 0.12 eV off on average, or 10% of the gap (32% at worst), and mostly too high, where guessing mid-gap is 26% off. Any that it didn't find in the gap (6) count as at its edge. That passed our mark. As it's run here, 22 levels of single acceptors were 0.12 eV from measured ones on average, or 29% of their mean depth. It gave no value for 2 more, which may be the harder ones. The tests of the method as it's run here weren't blind: the calculation, and our rules for which values count, were refined after results on those cases had been seen, though nothing was fitted to them."}, "values": {"host_band_gap_eV": 5.13, "stable_charges": [3, 1, -1], "transition_levels": [{"charges": "+3/+1", "above_valence_band_eV": 1.23, "below_conduction_band_eV": 3.9}, {"charges": "+1/-1", "above_valence_band_eV": 1.28, "below_conduction_band_eV": 3.85}], "further_charges_may_be_stable": true}}, "DD-RSH-CAM": {"method": {"name": "DD-RSH-CAM supercell at one k-point, with the atoms relaxed from where r²SCAN left them after a search in PBEsol, and corrected for its size, with r²SCAN's changes of energy in a larger supercell of 190 atoms", "program": "Our DFT code, after the semilocal runs in VASP 6.6.1, with our own scripts for the search, the relaxations and the size correction", "known_error": "As it's run here, against 31 measured levels of 4d and 5d metals on a site (21 in Si or Ge), this method was 0.17 eV off on average, or 13% of the gap (32% at worst), and mostly too high, where guessing mid-gap is 25% off. Any that it didn't find in the gap (6) count as at its edge. That passed our mark. It gave no value for 2 more. As it's run here, 20 levels of single acceptors were 0.53 eV from measured ones on average, or 122% of their mean depth, and mostly too deep. We count that as a miss. It gave no value for 4 more, which may be the harder ones. The tests of the method as it's run here weren't blind: the calculation, and our rules for which values count, were refined after results on those cases had been seen, though nothing was fitted to them."}, "values": {"host_band_gap_eV": 6.19, "stable_charges": [3, -1], "further_charges_may_be_stable": true, "transition_levels": [{"charges": "+3/-1", "above_valence_band_eV": 2.01, "below_conduction_band_eV": 4.19}]}}}, "formation_energy_from_the_elements_in_mid_gap": {"about": "The guest comes from its element at 0 K, and any atom that it replaces returns to its own, so no compound limits their chemical potentials. The Fermi level is in the middle of HSE06's gap, and each method has its own lowest charge there. The elements have r²SCAN's structures and magnetic orders in each method, but for weak moments and moves worth under 0.05 eV, and any change that r²SCAN found in a larger supercell is added in each. Unless it's noted otherwise, the r²SCAN and rev-vdW-DF2 values are VASP's, shifted by our DFT code's difference from it on single points in r²SCAN. The HSE06 value comes from the same code and supercells as its levels, with no dispersion forces. The rev-vdW-DF2 value comes from single points in VASP on r²SCAN's structures and spins, at each charge within 0.5 eV of the lowest in r²SCAN. HSE06's and rev-vdW-DF2's formation energies haven't been checked against measurements. HSE06's value rests on elemental Nb and Zr, and a hybrid is poorly suited to a metal with partly filled d bands. The shift of VASP's values is 0.60 eV upwards.", "r²SCAN": {"program": "VASP, shifted towards our DFT code", "charge": -1, "energy_eV": -0.58}, "HSE06": {"program": "our DFT code", "charge": -1, "energy_eV": -0.63, "by_charge_with_fermi_level_at_valence_band_top_eV": {"+3": -3.08, "+1": -0.62}}, "rev-vdW-DF2": {"program": "VASP, shifted towards our DFT code", "charge": -1, "energy_eV": -0.55}}, "explaining_quantities": {"about": "These are for the first supercell, and the charges that came out stable, except those whose energy is only an estimate. Each functional relaxes from the last one's structure, and stops once it's predicted to gain under 8 meV more (16 in r²SCAN, after its first step), so distances may be a few hundredths of an Å off its own minimum, or still the last one's. One k-point can split bonds that should be equal, by as much as 6% for a soft centre in a narrow gap, and so a splitting of that size doesn't show a real distortion. A guest's move off its site may be false too. Orbitals are Kohn–Sham ones at the supercell's one k-point, which misses the band edges, and count from that functional's own valence-band top with no correction for the cell's charge, so they aren't transition levels. The nearest atoms needn't all be bonded.", "host_band_edges_on_r²SCAN's_structure_with_the_mean_potentials_aligned": {"r²SCAN": {"valence_band_top_eV": 0.0, "conduction_band_bottom_eV": 3.94}, "HSE06": {"valence_band_top_eV": -0.71, "conduction_band_bottom_eV": 4.32}}, "host_static_permittivity_in_r²SCAN_principal_values": [24.3, 39.6, 39.6], "r²SCAN": {"moments_and_shares": "within VASP's atomic spheres", "nearest_atoms_of_the_replaced_atom_Å": {"O": [1.9, 1.9, 1.9, 2.13, 2.13, 2.14]}, "by_charge": {"+3": {"is_settled": false, "nearest_atoms_Å": {"O": [1.95, 1.95, 1.99, 2.11, 2.27, 2.44]}, "guest_off_its_site_Å": 0.33, "largest_move_of_a_host_atom_Å": 1.52, "the_cell's_moment_μB": 0, "highest_filled_orbital": {"eV": 0.07, "percent_on_the_guest": 1}, "lowest_empty_orbital": {"eV": 3.34, "percent_on_the_guest": 1}}, "+1": {"nearest_atoms_Å": {"O": [1.98, 1.99, 2.07, 2.15, 2.18, 2.24]}, "guest_off_its_site_Å": 0.13, "largest_move_of_a_host_atom_Å": 0.96, "the_cell's_moment_μB": 0, "highest_filled_orbital": {"eV": 0.23, "percent_on_the_guest": 0}, "lowest_empty_orbital": {"eV": 3.55, "percent_on_the_guest": 5}}, "-1": {"no_atom_moved_in_this_functional": true, "nearest_atoms_Å": {"O": [2.01, 2.01, 2.01, 2.17, 2.17, 2.17]}, "guest_off_its_site_Å": 0.04, "largest_move_of_a_host_atom_Å": 0.1, "the_cell's_moment_μB": 0, "highest_filled_orbital": {"eV": 0.0, "percent_on_the_guest": 0}, "lowest_empty_orbital": {"eV": 3.89, "percent_on_the_guest": 0}}}}, "HSE06": {"moments_and_shares": "Hirshfeld's and Voronoi's, in our DFT code", "nearest_atoms_of_the_replaced_atom_Å": {"O": [1.86, 1.87, 1.87, 2.13, 2.13, 2.14]}, "by_charge": {"+3": {"nearest_atoms_Å": {"O": [1.95, 1.98, 2.11, 2.24, 2.44]}, "guest_off_its_site_Å": 0.35, "largest_move_of_a_host_atom_Å": 1.56, "the_cell's_moment_μB": 0, "highest_filled_orbital": {"eV": 0.12, "percent_on_the_guest": 1}, "lowest_empty_orbital": {"eV": 4.89, "percent_on_the_guest": 1}}, "+1": {"nearest_atoms_Å": {"O": [1.99, 2.06, 2.14, 2.19, 2.25]}, "guest_off_its_site_Å": 0.16, "largest_move_of_a_host_atom_Å": 0.98, "the_cell's_moment_μB": 0, "highest_filled_orbital": {"eV": 0.27, "percent_on_the_guest": 0}, "lowest_empty_orbital": {"eV": 4.91, "percent_on_the_guest": 4}}, "-1": {"nearest_atoms_Å": {"O": [2.0, 2.0, 2.0, 2.17, 2.18, 2.18]}, "guest_off_its_site_Å": 0.03, "largest_move_of_a_host_atom_Å": 0.12, "the_cell's_moment_μB": 0, "highest_filled_orbital": {"eV": -0.01, "percent_on_the_guest": 0}, "lowest_empty_orbital": {"eV": 5.2, "percent_on_the_guest": 0}}}}, "DD-RSH-CAM": {"moments_and_shares": "Hirshfeld's and Voronoi's, in our DFT code", "nearest_atoms_of_the_replaced_atom_Å": {"O": [1.85, 1.86, 1.86, 2.13, 2.13, 2.13]}, "by_charge": {"+3": {"nearest_atoms_Å": {"O": [1.96, 1.98, 2.11, 2.23, 2.45]}, "guest_off_its_site_Å": 0.36, "largest_move_of_a_host_atom_Å": 1.58, "the_cell's_moment_μB": 0, "highest_filled_orbital": {"eV": 0.1, "percent_on_the_guest": 1}, "lowest_empty_orbital": {"eV": 6.01, "percent_on_the_guest": 1}}, "-1": {"nearest_atoms_Å": {"O": [1.99, 2.0, 2.0, 2.17, 2.17, 2.18]}, "guest_off_its_site_Å": 0.04, "largest_move_of_a_host_atom_Å": 0.13, "the_cell's_moment_μB": 0, "highest_filled_orbital": {"eV": -0.02, "percent_on_the_guest": 0}, "lowest_empty_orbital": {"eV": 6.27, "percent_on_the_guest": 0}}}}}, "structure": {"host": {"relaxed_in": "r²SCAN", "relaxed_by": "our DFT code", "cell": {"a": 5.138, "c": 13.884}, "sites": [["Li", "6a", 0, 0, 0], ["Nb", "6a", 0, 0, 0.2181], ["O", "18b", 0.0448, 0.3435, 0.2812]], "starting_structure": "a measured one from the Crystallography Open Database"}, "defect_in_r²SCAN": {"supercell_vectors_Å": [[-5.138, -8.899, 0.0], [-10.275, 0.0, 0.0], [-5.138, -2.966, -9.256]], "the_16_nearest_atoms_from_the_guest_by_charge_Å": {"+3, not settled": [["O", -1.45, 0.13, -1.29], ["O", -0.73, -1.39, 1.16], ["O", -0.36, 1.64, 1.06], ["O", 0.96, -1.35, -1.31], ["O", 1.35, 1.44, -1.11], ["O", 2.29, 0.82, -0.13], ["Li", -2.49, -1.5, -0.65], ["Li", 0.29, -0.01, -3.06], ["Li", 0.27, 3.14, -0.41], ["Li", 2.79, -1.59, -0.67], ["Li", -2.26, 1.63, 1.82], ["O", -3.19, -0.06, 1.09], ["Li", 0.33, -2.9, 1.76], ["O", 3.36, 0.27, -0.99], ["Nb", -2.39, 1.61, -2.14], ["Nb", -2.23, -1.4, 2.45]], "+1": [["O", -1.07, -1.45, 0.83], ["O", 1.75, -0.08, 0.95], ["O", 0.72, -1.35, -1.4], ["O", -1.61, 0.27, -1.4], ["O", 0.86, 1.49, -1.35], ["O", -1.03, 1.13, 1.64], ["Li", -0.08, 0.15, -2.97], ["Li", 2.59, -1.39, -0.64], ["Li", -2.58, -1.36, -0.78], ["O", -1.58, 0.36, 2.79], ["Li", 0.02, -2.87, 1.64], ["Li", -0.03, 3.21, -0.84], ["Li", 2.54, 1.58, 1.67], ["O", 1.91, -2.83, 0.93], ["O", 1.47, 3.13, 0.87], ["O", -3.5, -0.09, 0.87]], "-1": [["O", -0.72, 1.62, 0.93], ["O", -1.05, -1.44, 0.93], ["O", 1.77, -0.19, 0.93], ["O", 0.89, 1.35, -1.44], ["O", 0.72, -1.46, -1.44], ["O", -1.62, 0.1, -1.44], ["Li", -0.01, 0.0, -2.97], ["Li", 2.57, -1.46, -0.65], ["Li", -0.02, 2.97, -0.64], ["Li", -2.56, -1.5, -0.65], ["Li", 2.57, 1.47, 1.62], ["Li", -0.02, -2.97, 1.65], ["Li", -2.57, 1.5, 1.65], ["O", 1.59, 3.07, 0.92], ["O", 1.86, -2.92, 0.92], ["O", -3.47, -0.15, 0.93]]}}}, "notes": {"on all the methods": ["Charges from +3 to −1 were calculated, in a supercell of 80 atoms whose images lie 10.3 Å apart. There, at one mean-value k-point, away from Γ, VASP relaxed 109 defect structures with PBEsol, and then, with r²SCAN, the best at each charge that the defect held. A relaxation stops, often at its first step in the second functional, once it is predicted to gain under 4 meV more in the first or 8 meV in the second (16 after its first step), and that gain is counted. One that runs out of steps may have up to 50 meV left. The size correction (after Kumagai and Oba) uses a static permittivity of 24 to 40 by axis. Of the structures in PBEsol, 40 began from random distortions, at charges of +3, +2, +1 and −1, and 35 of these came to no usable end. Where PBEsol left other forms near the best there, the lowest few were relaxed in r²SCAN too. Last, at +3 and +1, 32 in PBEsol began with two of the host's O atoms joined, which led to a lower state at a charge of +1. That stage, with its finds carried to nearby charges, lowered the first supercell's own state by 0.30 eV at +1.", "Only the nearest neighbours are listed, so longer bonds may be left out.", "Every value leaves out spin–orbit coupling, which in r²SCAN narrows the host's gap by 0.04 eV (1%).", "The host was relaxed with its symmetry kept. On a coarser k-mesh that both codes took, VASP's gap with the supercell's PAW files differs from our DFT code's in HSE06 by −0.108 eV (−2.2%), and in DD-RSH-CAM by −0.125 eV (−2.1%). The conduction-band bottom is set by our DFT code's gap, so depths below it from VASP's cells would change by as much against VASP's own.", "DD-RSH-CAM's share of exact exchange comes from the electronic permittivity in r²SCAN, and wasn't made self-consistent. Fitted to the screening in the random-phase approximation on r²SCAN's bands, its inverse range is 1.40 Å⁻¹.", "The search can still miss a lower structure. In 91 settled defects of a random sample, twelve further random starting structures at each charge that they held lowered the least energy at some Fermi level by over 0.1 eV in 11, in r²SCAN's first supercell. The median of those falls was 0.4 eV (17% of the gap), and the largest 1.9 eV. Counting unstable charges too, 27 of 424 states fell by over 0.1 eV. This record's values include no such further random structures.", "At a charge of +1, the search's last stage replaced its earlier state, for a gain of under 0.5 eV. That earlier state could still be the lower in a larger supercell or a hybrid.", "To scale any error here, 0.1 eV is 2% of this crystal's gap in HSE06. The tests and other runs of ours that the methods' notes cite mostly used earlier builds of the programs."], "on r²SCAN": ["Aligned by the mean electrostatic potential, HSE06's valence-band top lies 0.71 eV below r²SCAN's, and its conduction-band bottom 0.38 eV above r²SCAN's, whose gap is 3.94 eV with the supercell's settings. Unless it is said below, a deep level stays put while those edges move, so its depth changes by that edge's shift.", "With r²SCAN, VASP also relaxed the states that are stable or nearly so in a larger supercell, of 190 atoms whose images lie 13.7 Å apart, and corrected them likewise. That changed their energies by +0.09 eV at +3, +0.10 eV at +2, −0.03 eV at +1, −0.01 eV at 0 with the hole trapped and +0.01 eV at −1. The results include those changes, while the structures and the relaxation that follows a capture are the first cell's. Any other charge takes the change of the nearest one that was repeated without a trapped carrier. Counting from the valence-band top, the first cell alone gave (+3/+1) at 1.07 eV; (+1/−1) at 1.15 eV. Not all of that is settled.", "The level (+1/−1) takes more than one electron at once (negative U), and there the charge 0 lies 0.14 eV higher with its hole self-trapped (and its self-interaction taken out).", "At a charge of −1, it has 6 O at 2.01 to 2.17 Å, where Nb had 6 O at 1.88 to 2.14 Å. At a charge of +1, it has 6 O at 1.98 to 2.24 Å, where Nb had 6 O at 1.88 to 2.14 Å, and one O atom has moved 1.0 Å off its site, and two O have formed a bond of 1.49 Å. At a charge of +3, it has 5 O at 1.95 to 2.27 Å, where Nb had 6 O at 1.88 to 2.14 Å (of which 1 O is now 2.44 Å away), and lies 0.3 Å off the site, and one O atom has moved 1.5 Å off its site, and two O have formed a bond of 1.48 Å.", "The following capture's numbers are only for information, and aren't settled, since one of its two states is never stable. At a charge of 0 the defect can capture an electron from the conduction-band bottom, which frees 4.00 eV. The atoms then move, by 2.4 amu^½ Å in mass-weighted distance, and give 1.33 eV to phonons, so the emission peaks at 2.67 eV. Of that relaxation, 0.36 eV is the correction for the cell's size, mostly for the ions' polarisation beyond it. The motion and its forces are only those within the cell. By the forces that set off that motion, the phonons' mean energy is 57 meV, and so the Huang–Rhys factor is 23. That makes the band 0.65 eV wide at half its height in the cold, and 0.73 eV at 300 K. The two states' parabolas cross 1.3 eV up, which is the classical barrier to capture without light. Any error in HSE06's gap passes into these energies. This capture is at the level (0/−1), 1.03 eV above the valence-band top and 4.00 eV below the conduction-band bottom. That isn't among the levels above, since the state at a charge of 0 misses being stable by 0.14 eV where it comes nearest. In that state the hole traps itself. 75% of its orbital is on one O. The O's 2 bonds to Li, of 1.98 to 2.18 Å, change by between −0.02 and +0.32 Å, its bond to Zr, of 2.01 Å, lengthens by 0.15 Å, and its bond to Nb, of 2.03 Å, lengthens by 0.19 Å. The O moves 0.19 Å relative to those neighbours.", "Where Zr has a partly filled d or f shell, its levels are less sure, since r²SCAN misplaces such a shell.", "At a charge of +3, some of the holes are in a bond between the host's own O atoms. In r²SCAN the lowest such bond that we found in the perfect crystal, calculated likewise, has its own level (+2/0) 0.97 eV above the valence-band top. The defect's state in r²SCAN lies only 0.09 eV lower than it would with such holes in such bonds far away, so they are taken as the host's, and that method counts no charge from +3 up. Whether a charge more positive than +1 is stable isn't known, since that turns on an energy that this method can't give.", "These numbers aren't settled, and are only for information. With the Fermi level at the valence-band top, the formation energy came out at −1.11 eV at a charge of +3 and 0.06 eV at +2. Counted from the valence-band top, the runs put the level (+3/+1) at 1.01 eV.", "With the Fermi level at the valence-band top, the formation energy is 2.23 eV at a charge of 0. By these runs that charge is never stable.", "O₂ is taken as no richer than at 1000 K and 1 bar, and all else is at 0 K. With the Fermi level less than 1.77 eV below the conduction-band bottom its energy is below zero, so it would form until it had pushed the Fermi level back.", "In such a compound of Nb, HSE06's gap may be too wide as well as too narrow, and the levels' depths err with it. The edges' error also passes into the formation energies of charged states, and of those with a shallow or localised carrier.", "The chemical potentials rest on energies at 0 K in r²SCAN, by our DFT code, of the elements, the host and any competing phases, each relaxed within its symmetry and searched for lower magnetic states in small cells. Those phases were picked from lists of known and predicted crystals by earlier calculations and learned potentials' estimates, so one may have been missed. Unmeasured cells that seem to be only the host with a little of the guest weren't counted.", "This Zr has no valence electron left to give once the defect's charge is −1, so at +1 and +3 the further holes are on the host's atoms."], "on HSE06": ["Our DFT code then relaxed the perfect cell and five of the defect's structures in HSE06, on the same lattice. The perfect cell's atoms moved by up to 0.06 Å, which gained 0.96 eV, and the defect's structures were given the same moves beforehand. The valence-band top and the gap of 5.13 eV are HSE06's by our DFT code for the crystal's own cell, whose atoms were relaxed likewise, but on a k-mesh and with its symmetry kept. That widened the gap by 0.10 eV.", "At each structure's end our DFT code searched for a lower electronic state, with the net spin free. The atoms were held in that search, so it can miss a state that is lower only once they have moved. For the states that count it found none more than 0.03 eV lower.", "With r²SCAN, VASP also relaxed the states that are stable or nearly so in a larger supercell, of 190 atoms whose images lie 13.7 Å apart, and corrected them likewise. That changed their energies by +0.09 eV at +3, +0.10 eV at +2, −0.03 eV at +1, −0.01 eV at 0 and +0.01 eV at −1. HSE06 wasn't run in that cell, and its energies at those charges are given the same changes. Any other charge takes the change of the nearest one that was repeated without a trapped carrier. Where its own hole is spread and not trapped, that state takes the change of the one without it.", "As the Fermi level rises through the gap, the defect's charge goes from +3 to +1, then −1. (+3/+1) lies 1.23 eV above the valence-band top and 3.90 eV below the conduction-band bottom. It takes more than one electron at once (negative U), and there the charge +2 lies 0.13 eV higher. (+1/−1) lies 1.28 eV above the valence-band top and 3.85 eV below the conduction-band bottom. It takes more than one electron at once (negative U), and there the charge 0 lies 0.35 eV higher.", "Counting from the valence-band top, the study from r²SCAN's energies, in HSE06's gap of 5.03 eV on r²SCAN's structure, has (+3/+1) at 1.01 eV; (+1/−1) at 1.17 eV. Not all of that study's levels are settled.", "At a charge of −1, it has 6 O at 2.00 to 2.18 Å, where Nb had 6 O at 1.84 to 2.14 Å.", "The defect's own relaxation in HSE06 gained 0.15 eV at +3, 0.11 eV at +2, 0.13 eV at +1, 0.07 eV at 0 and 0.05 eV at −1.", "The following capture's numbers are only for information, and aren't settled, since one of its two states isn't counted as stable. At a charge of 0 the defect can capture an electron from the conduction-band bottom, which frees 4.20 eV. The atoms then move, by 2.7 amu^½ Å in mass-weighted distance, and give 1.57 eV to phonons, so the emission peaks at 2.63 eV. Of that relaxation, 0.38 eV is the correction for the cell's size, mostly for the ions' polarisation beyond it. The motion and its forces are only those within the cell. By the forces that set off that motion, the phonons' mean energy is 56 meV, and so the Huang–Rhys factor is 28. That makes the band 0.70 eV wide at half its height in the cold, and 0.78 eV at 300 K. The two states' parabolas cross 1.1 eV up, which is the classical barrier to capture without light. Any error in HSE06's gap passes into these energies. This capture is at the level (0/−1), 0.93 eV above the valence-band top and 4.20 eV below the conduction-band bottom. That isn't among the levels above, since the state at a charge of 0 misses being stable by 0.35 eV where it comes nearest. In that state, with one unpaired electron and 81% of the atoms' spin on one O, it has 6 O at 1.98 to 2.19 Å, where Nb had 6 O at 1.84 to 2.14 Å.", "Where Zr has a partly filled d or f shell, its levels are less sure, since its starting structures and spins come from semilocal functionals, and a hybrid too can misplace such a shell.", "In such a compound of Nb, HSE06's gap may be too wide as well as too narrow, and the levels' depths err with it.", "The search didn't go past a charge of +3, at which two O are bonded to each other. Such a state can often take a further hole, so a higher charge may be stable.", "At a charge of +3, some of the holes are in a bond between the host's own O atoms. In HSE06 the lowest such bond that we found in the perfect crystal, calculated likewise, has its own level (+2/0) 1.07 eV above the valence-band top. To move two of the defect's holes into one far away would cost 0.32 eV at +3. The perfect crystal wasn't tried with several such bonds, which may attract each other, so a level at which a second one forms may still be the host's.", "This Zr has no valence electron left to give once the defect's charge is −1, so at +1 and +3 the further holes are on the host's atoms."], "on DD-RSH-CAM": ["Our DFT code then relaxed the perfect cell and five of the defect's structures in DD-RSH-CAM, on the same lattice. The perfect cell's atoms moved by up to 0.08 Å, which gained 1.75 eV, and the defect's structures were given the same moves beforehand. The valence-band top and the gap of 6.19 eV are DD-RSH-CAM's by our DFT code for the crystal's own cell, whose atoms were relaxed likewise, but on a k-mesh and with its symmetry kept. That widened the gap by 0.16 eV. DD-RSH-CAM's share of exact exchange falls from 100% at short range to 20% at long range, which is the inverse of the crystal's electronic permittivity, and is half way between at 0.3 Å. Where a band edge is made of d levels whose shell isn't full, DD-RSH-CAM's gap can be far too wide: by 1 to 3 eV in the monoxides from MnO to NiO (Liu et al., 2020, J. Phys.: Condens. Matter 32, 015502). In our tests it is 0.7 eV too wide in TiO₂, whose shell is empty, and in LiCoO₂, whose cobalt has no moment, it is 6.5 eV where HSE06 gives 4.2.", "At each structure's end our DFT code searched for a lower electronic state, with the net spin free. The atoms were held in that search, so it can miss a state that is lower only once they have moved. For the states that count it found none more than 0.03 eV lower.", "With r²SCAN, VASP also relaxed the states that are stable or nearly so in a larger supercell, of 190 atoms whose images lie 13.7 Å apart, and corrected them likewise. That changed their energies by +0.09 eV at +3, +0.10 eV at +2, −0.03 eV at +1, −0.01 eV at 0 and +0.01 eV at −1. DD-RSH-CAM wasn't run in that cell, and its energies at those charges are given the same changes. Any other charge takes the change of the nearest one that was repeated without a trapped carrier. Where its own hole is spread and not trapped, that state takes the change of the one without it.", "As the Fermi level rises through the gap, the defect's charge goes from +3 to −1. (+3/−1) lies 2.01 eV above the valence-band top and 4.19 eV below the conduction-band bottom. It takes more than one electron at once, but there the charge +2 lies 0.02 eV higher, +1 lies 0.02 eV higher and 0 lies 0.10 eV higher, so near that a negative U isn't shown.", "Counting from the valence-band top, the study from r²SCAN's energies, in HSE06's gap of 5.0 eV, has (+3/+1) at 1.01 eV; (+1/−1) at 1.17 eV. That puts (+3/+1) 4.02 eV and (+1/−1) 3.86 eV below HSE06's conduction-band bottom. Not all of that study's levels are settled.", "At a charge of −1, it has 6 O at 1.99 to 2.18 Å, where Nb had 6 O at 1.83 to 2.13 Å.", "At a charge of +1 it can rearrange, but the best such structure that was found misses being stable by 0.02 eV where it comes nearest: it has 6 O at 1.96 to 2.26 Å, where Nb had 6 O at 1.83 to 2.13 Å, and one O atom has moved 1.0 Å off its site, and two O have formed a bond of 1.44 Å.", "The defect's own relaxation in DD-RSH-CAM gained 0.29 eV at +3, 0.21 eV at +2, 0.26 eV at +1, 0.12 eV at 0 and 0.07 eV at −1.", "The following capture's numbers are only for information, and aren't settled, since one of its two states isn't counted as stable. At a charge of 0 the defect can capture an electron from the conduction-band bottom, which frees 4.28 eV. The atoms then move, by 2.9 amu^½ Å in mass-weighted distance, and give 1.79 eV to phonons, so the emission peaks at 2.49 eV. Of that relaxation, 0.41 eV is the correction for the cell's size, mostly for the ions' polarisation beyond it. The motion and its forces are only those within the cell. By the forces that set off that motion, the phonons' mean energy is 58 meV, and so the Huang–Rhys factor is 31. That makes the band 0.76 eV wide at half its height in the cold, and 0.85 eV at 300 K. The two states' parabolas cross 0.87 eV up, which is the classical barrier to capture without light. Any error in DD-RSH-CAM's gap passes into these energies. This capture is at the level (0/−1), 1.91 eV above the valence-band top and 4.28 eV below the conduction-band bottom. That isn't among the levels above, since the state at a charge of 0 misses being stable by 0.10 eV where it comes nearest. In that state, with one unpaired electron and 86% of the atoms' spin on one O, it has 6 O at 1.98 to 2.19 Å, where Nb had 6 O at 1.83 to 2.13 Å.", "Where Zr has a partly filled d or f shell, its levels are less sure, since its starting structures and spins come from semilocal functionals, and a hybrid too can misplace such a shell.", "At a charge of +3, some of the holes are in a bond between the host's own O atoms. In DD-RSH-CAM the lowest such bond that we found in the perfect crystal, calculated likewise, has its own level (+2/0) 1.80 eV above the valence-band top. To move two of the defect's holes into one far away would cost 0.43 eV at +3. The perfect crystal wasn't tried with several such bonds, which may attract each other, so a level at which a second one forms may still be the host's.", "This Zr has no valence electron left to give once the defect's charge is −1, so at +3 the further holes are on the host's atoms."]}, "run_times": ["HSE06 single point, with a search for lower states, in our DFT code, 2 runs (80 atoms): 266 to 359 s each on 8 vCPUs (AMD EPYC, Intel Xeon).", "HSE06 relaxation, with a search for lower states, in our DFT code, 6 runs (80 atoms): 281 to 1,561 s each on 8 vCPUs (AMD EPYC, Intel Xeon).", "HSE06 band edges of the host in our DFT code (10 atoms): 14 s on 16 vCPUs (AMD EPYC).", "HSE06 relaxation of the host's own cell in our DFT code (10 atoms): 31 s on 8 vCPUs (AMD EPYC).", "HSE06 band edges of the host in our DFT code (10 atoms): 104 s on 8 vCPUs (Intel Xeon).", "DD-RSH-CAM single point, with a search for lower states, in our DFT code, 2 runs (80 atoms): 175 to 384 s each on 8 vCPUs (AMD EPYC).", "DD-RSH-CAM relaxation, with a search for lower states, in our DFT code, 6 runs (80 atoms): 386 to 1,932 s each on 8 vCPUs (AMD EPYC, Intel Xeon).", "DD-RSH-CAM band edges of the host in our DFT code (10 atoms): 30 s on 16 vCPUs (AMD EPYC).", "DD-RSH-CAM relaxation of the host's own cell in our DFT code (10 atoms): 57 s on 8 vCPUs (AMD EPYC).", "DD-RSH-CAM band edges of the host in our DFT code (10 atoms): 84 s on 8 vCPUs (Intel Xeon).", "HSE06 single point of a reference in our DFT code, 2 runs (1 to 2 atoms): 20 to 41 s each on 8 vCPUs (AMD EPYC).", "r²SCAN single point, with a search for lower states, in our DFT code, 4 runs (80 atoms): 29 to 71 s each on 8 vCPUs (AMD EPYC, Intel Xeon).", "r²SCAN single point of a reference in our DFT code, 2 runs (1 to 2 atoms): 5 to 8 s each on 8 vCPUs (AMD EPYC)."]}